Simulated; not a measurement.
{"formula": "Ca2N", "space_group": "R-3m", "property": "plasma frequency and Fermi velocity", "method": {"name": "r²SCAN+rVV10", "program": "The DFT code and BoltzTraP2 26.3.1", "known_error": "In our tests on 28 metals, its plasma frequencies missed the measured ones by 13% in the median and were mostly too high, most of all in the magnets Fe and FeSn, at 1.7 and 2.6 times the measured."}, "notes": ["BoltzTraP2 interpolated the bands from 826 irreducible k-points. The sums over the Fermi surface are at 300 K, without spin–orbit coupling. The plasma frequency is Drude's, unscreened. All electrons are taken to have one mean free path λ, which isn't calculated. Correlations that make electrons heavier are left out."], "structure": {"cell": {"a": 3.58, "c": 19.205}, "sites": [["Ca", "6c", 0, 0, 0.2685], ["N", "3a", 0, 0, 0]], "relaxed_in": "r²SCAN+rVV10", "starting_structure": "a measured one from the Crystallography Open Database"}, "values": {"plasma_frequency_eV": 2.82, "rms_fermi_velocity_1e5_m_per_s": 5.2, "resistivity_times_mean_free_path_1e-16_ohm_m2": 32.2, "lowest_plasma_frequency_eV": 0.9, "highest_plasma_frequency_eV": 3.39, "resistivity_times_mean_free_path_along_best_axis_1e-16_ohm_m2": 22.2, "resistivity_times_mean_free_path_along_worst_axis_1e-16_ohm_m2": 311}, "measured": ["Measured: plasma energy 2.78 eV (Drude-Lorentz fit to reflectivity)."], "ground_state": {"method": "r²SCAN+rVV10", "program": "dft", "energy_above_hull_meV_per_atom": 0, "magnetic_order": "none"}, "notes_on_the_results": {"notes": ["The plasma frequency is 3.39 eV in the ab plane and 0.90 along c, with a root mean square of 2.82.", "The resistivity times λ is 22.2 × 10⁻¹⁶ Ω m² in the ab plane and 311 along c, with a harmonic mean of 32.2."]}, "run_times": {"this_property": ["r²SCAN+rVV10 single point with band energies, 4 runs (3 atoms, 722 k-points): from 5 s to 12 s (both of those: bands at 320 k-points) on 4 vCPUs, summing to 37 s.", "r²SCAN+rVV10 single point with band energies (3 atoms, 722 k-points, bands at 826 k-points): 13 s on 16 vCPUs (Intel Xeon).", "BoltzTraP2, band interpolation and Boltzmann transport, 3 runs (3 atoms, 1 band): from 2 s (132 irreducible k-points) to 5 s (826 irreducible k-points) on 4 vCPUs (Intel Xeon), summing to 9 s.", "Together these used 6.5 vCPU-minutes."]}}